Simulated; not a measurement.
{"material": "amorphous SiO₂/largely crystalline HfO₂ with an oxide layer of 50% Po and 50% Th", "family": "dipole layers between amorphous silica and largely crystalline hafnia", "design": {"dopant": "Th", "codopant": "Po", "share": 50}, "added_cations_1e14_per_cm2": {"Po": 3.63, "Th": 3.63}, "method": "Learned potentials made this structure. NEP89 quenched the two films, and PET-MAD relaxed them, and then, with every mass set to 25 u, melted the middle of the stack at 5000 K, held it at 3200 K for 4.5 ps, cooled it to 1400 K in 9 ps and then to 100 K, and relaxed it. r²SCAN at 500 eV (PAW, Γ point, dipole correction) then relaxed it for up to 12 steps, towards 0.12 eV/Å. Atoms tagged 0 stayed where the potentials put them, and those tagged 2 moved as one body. The undoped stacks' and crystalline oxides' values were calculated beforehand in the DFT code, with the same PAW files. A threshold shift is the vacuum step of a blank, which is the same stack with a layer of HfO₂, less this stack's.", "check_against_measurements": "This method missed its check: for six elements, differences between mean shifts were 0.32 V off, where 0.25 was allowed and predicting no change gives 0.44. That supports a large change's direction, and not its size. The other quantities are unchecked. No measured shift was compared for Po. No measured shift was compared for Th.", "limits": "There is no silicon channel, gate metal or fixed charge, and the layer was put at the interface by hand. The potentials have no explicit long-range electrostatics. PET-MAD's energies favour large dipoles more than r²SCAN's do, so it probably exaggerates differences between layers. The slab's free faces can set its gap. The melt's height is fixed by an assumed volume for each oxide, which the added thickness mostly repeats.", "note": "This is one small glass. Its step scatters from glass to glass by 0.6 to 1.2 V, depending on the layer, so only the mean of many is a prediction. A state's shares are as the DFT code divides it among the atoms, and another division would give other shares.", "zero_of_the_shifts": "The blank only adds HfO₂ to HfO₂, which should shift nothing, yet its vacuum step lies 0.26 ± 0.05 V from that of the stack with no layer, for an unknown cause. So the zero of these shifts is unsure by about that much, and those from the blank were mostly more negative than the measured ones.", "threshold_shift_of_all_cells_V": {"mean": -0.834, "standard_error": 0.07, "cells": 127, "mean_from_the_stack_with_no_layer": -0.569}, "r2SCAN": {"vacuum_step_hafnia_less_silica_eV": -0.691, "slab_gap_eV": 3.064, "highest_filled_state_shares": {"O": 0.95, "Si": 0.0, "Hf": 0.05, "Po": 0.0, "Th": 0.0}, "lowest_empty_state_shares": {"O": 0.45, "Si": 0.03, "Hf": 0.03, "Po": 0.49, "Th": 0.01}, "threshold_shift_V": -1.15, "largest_force_left_eV_per_angstrom": 0.273, "dopants": {"Po": {"effective_coordination_number": 3.33, "oxygen_bond_angstrom": 2.052, "share_of_its_oxygens_on_Si": 0.64, "share_of_its_oxygens_on_Hf": 0.29}, "Th": {"effective_coordination_number": 5.8, "oxygen_bond_angstrom": 2.337, "share_of_its_oxygens_on_Si": 0.23, "share_of_its_oxygens_on_Hf": 0.82}}, "Si_O_Si_bridges": 40, "oxygens_on_one_Si": 16, "O_O_bonds": 0}, "structure_from_the_learned_potentials": {"cell_angstrom": [10.5, 10.5, 30.0], "elements": "O Si O Si O O Si Si O Si O Si O O O O Si O O O O Si Si O O O Si O O O O O Si O O O O Si O O O O Si O O Si Si Si O O O Si O O Si O O O O O O Si Si O O O O O Si Si Si Si O Hf O O Hf O O O Hf Hf O O O Hf O Hf O Hf O O Hf O O O O Hf O O O O O Hf Hf O O Hf Hf O O Hf Hf O Hf O O Hf O O O O O O O O Hf O Hf O Hf O O O O O O Hf O O O Hf Hf Hf O Po Po O O O Th O O O Th O O Po O O O Th Po O O O Th O", "tags": "001110000111110001010111100110010101011101101011111100110110000000000011112222222112121111212222121111112121222222222121111222211122121211112111111111111111111111111111", "positions_angstrom": [[10.264, 2.8, 5.584], [2.263, 7.018, 7.128], [4.774, 3.744, 10.572], [8.206, 9.712, 15.526], [3.81, 7.266, 11.038], [3.798, 2.827, 8.373], [10.419, 5.594, 7.623], [8.931, 3.667, 6.092], [3.517, 6.931, 6.125], [6.146, 6.366, 13.566], [4.415, 1.12, 10.244], [3.803, 2.605, 9.987], [0.099, 7.305, 13.025], [5.561, 9.293, 10.744], [2.628, 7.058, 8.708], [5.298, 7.05, 7.949], [6.586, 6.3, 8.541], [0.313, 0.273, 11.231], [7.691, 7.498, 8.606], [9.231, 6.657, 10.821], [1.378, 5.684, 6.945], [3.424, 10.312, 13.849], [4.748, 8.375, 11.783], [9.16, 2.434, 10.042], [2.638, 1.112, 13.32], [4.754, 1.205, 6.431], [3.985, 2.627, 6.768], [7.027, 0.972, 10.432], [3.772, 9.313, 12.649], [5.816, 10.239, 8.402], [1.142, 0.468, 6.214], [0.144, 3.043, 14.828], [9.658, 3.0, 8.654], [4.78, 0.299, 14.588], [2.437, 2.69, 6.22], [2.516, 9.392, 14.891], [10.167, 6.987, 8.4], [10.471, 6.238, 11.821], [7.237, 3.495, 11.413], [9.53, 7.879, 18.893], [7.506, 3.908, 5.306], [1.566, 8.563, 10.66], [5.697, 0.178, 9.952], [3.308, 9.922, 7.524], [7.666, 9.866, 14.025], [5.055, 7.336, 6.361], [0.53, 9.664, 10.096], [9.087, 7.538, 9.454], [6.43, 5.691, 10.047], [8.657, 1.51, 12.455], [9.5, 9.043, 9.867], [6.022, 4.552, 11.14], [1.452, 8.335, 6.62], [1.031, 9.946, 8.62], [2.358, 7.205, 10.309], [2.393, 2.746, 10.773], [5.306, 8.948, 6.138], [10.085, 4.738, 12.445], [5.658, 5.147, 12.593], [5.923, 6.235, 5.496], [10.247, 4.506, 8.806], [1.723, 9.815, 7.198], [6.281, 4.722, 6.067], [6.855, 5.044, 7.557], [4.933, 3.802, 6.139], [8.547, 2.899, 7.475], [9.44, 5.187, 6.402], [0.447, 2.175, 8.069], [0.943, 2.064, 6.499], [4.836, 10.209, 7.096], [2.376, 9.896, 16.479], [7.987, 2.098, 11.094], [9.364, 2.62, 18.861], [0.706, 9.06, 19.234], [0.633, 6.268, 24.631], [0.628, 8.71, 24.692], [9.383, 2.322, 24.269], [2.379, 6.317, 22.672], [4.128, 6.267, 24.629], [2.38, 1.069, 22.688], [2.379, 7.563, 24.261], [1.577, 4.662, 15.584], [6.053, 5.145, 18.94], [9.379, 9.042, 22.879], [5.283, 6.542, 14.933], [5.882, 2.322, 24.27], [0.664, 7.697, 20.771], [5.902, 1.27, 20.536], [2.203, 0.994, 16.467], [2.393, 6.543, 20.575], [5.876, 6.321, 22.671], [2.361, 10.377, 19.136], [0.632, 4.904, 23.154], [2.38, 3.787, 22.872], [7.631, 8.71, 24.694], [0.63, 3.466, 24.688], [7.683, 10.408, 20.865], [9.38, 7.565, 24.262], [7.674, 2.439, 20.861], [5.495, 7.725, 18.655], [2.462, 7.814, 18.915], [7.548, 7.619, 20.534], [2.144, 2.545, 18.93], [9.386, 6.576, 20.533], [4.13, 10.156, 23.17], [1.944, 6.741, 15.637], [9.383, 6.317, 22.675], [0.587, 3.948, 19.351], [7.631, 10.158, 23.172], [5.882, 3.792, 22.875], [7.631, 1.024, 24.647], [2.381, 2.319, 24.27], [0.63, 10.156, 23.171], [9.384, 3.788, 22.87], [7.634, 4.904, 23.151], [0.634, 1.022, 24.646], [4.128, 8.708, 24.69], [9.414, 1.245, 20.539], [4.131, 1.022, 24.645], [10.465, 9.765, 14.015], [4.155, 5.158, 20.922], [9.324, 5.132, 19.13], [2.241, 5.192, 19.101], [5.881, 9.046, 22.882], [7.634, 3.466, 24.685], [5.881, 1.073, 22.688], [5.879, 7.564, 24.261], [4.14, 10.399, 21.052], [4.059, 9.151, 19.376], [9.003, 8.328, 15.84], [4.13, 4.903, 23.153], [2.379, 9.042, 22.879], [7.585, 5.144, 21.042], [9.381, 1.068, 22.689], [0.592, 10.381, 21.001], [7.628, 6.269, 24.625], [5.712, 10.41, 19.014], [2.326, 1.297, 20.572], [0.601, 5.195, 21.039], [4.134, 2.356, 20.628], [4.13, 3.465, 24.686], [7.665, 3.862, 19.443], [0.283, 7.936, 14.966], [5.818, 6.494, 20.482], [9.03, 0.503, 16.033], [5.573, 1.02, 16.376], [1.447, 2.602, 12.659], [9.678, 0.029, 18.854], [3.751, 9.282, 17.132], [0.982, 9.181, 16.949], [7.639, 9.096, 18.821], [6.862, 9.745, 16.531], [10.235, 5.708, 15.15], [7.726, 6.145, 13.881], [0.078, 1.658, 16.878], [1.368, 6.064, 10.967], [2.371, 3.992, 13.804], [9.13, 9.942, 12.519], [5.901, 7.694, 12.671], [0.688, 3.873, 17.217], [3.42, 4.75, 16.655], [4.082, 3.812, 18.876], [8.971, 4.442, 14.184], [4.15, 7.702, 20.838], [0.565, 2.46, 20.83], [6.836, 2.294, 15.695], [4.002, 6.902, 16.638], [6.108, 2.55, 18.865]]}, "structure_after_r2SCAN": {"cell_angstrom": [10.5, 10.5, 30.0], "elements": "O Si O Si O O Si Si O Si O Si O O O O Si O O O O Si Si O O O Si O O O O O Si O O O O Si O O O O Si O O Si Si Si O O O Si O O Si O O O O O O Si Si O O O O O Si Si Si Si O Hf O O Hf O O O Hf Hf O O O Hf O Hf O Hf O O Hf O O O O Hf O O O O O Hf Hf O O Hf Hf O O Hf Hf O Hf O O Hf O O O O O O O O Hf O Hf O Hf O O O O O O Hf O O O Hf Hf Hf O Po Po O O O Th O O O Th O O Po O O O Th Po O O O Th O", "tags": "001110000111110001010111100110010101011101101011111100110110000000000011112222222112121111212222121111112121222222222121111222211122121211112111111111111111111111111111", "positions_angstrom": [[10.264, 2.8, 5.584], [2.263, 7.018, 7.128], [4.844, 3.637, 10.541], [7.969, 9.722, 15.333], [3.769, 7.275, 11.012], [3.798, 2.827, 8.373], [10.419, 5.594, 7.623], [8.931, 3.667, 6.092], [3.517, 6.931, 6.125], [6.062, 6.344, 13.519], [4.369, 1.057, 10.22], [3.797, 2.564, 9.972], [-0.005, 7.282, 12.967], [5.635, 9.251, 10.721], [2.628, 7.058, 8.708], [5.298, 7.05, 7.949], [6.586, 6.3, 8.541], [0.284, 0.278, 11.206], [7.691, 7.498, 8.606], [9.181, 6.656, 10.778], [1.378, 5.684, 6.945], [3.289, 10.361, 13.665], [4.688, 8.412, 11.732], [9.147, 2.432, 10.038], [2.396, 1.137, 13.262], [4.754, 1.205, 6.431], [3.985, 2.627, 6.768], [6.987, 1.006, 10.44], [3.683, 9.475, 12.389], [5.816, 10.239, 8.402], [1.142, 0.468, 6.214], [-0.009, 2.971, 14.602], [9.658, 3.0, 8.654], [4.644, 0.376, 14.382], [2.437, 2.69, 6.22], [2.452, 9.32, 14.636], [10.167, 6.987, 8.4], [10.41, 6.214, 11.772], [7.274, 3.538, 11.449], [9.265, 7.652, 18.626], [7.506, 3.908, 5.306], [1.491, 8.526, 10.652], [5.684, 0.162, 9.954], [3.308, 9.922, 7.524], [7.499, 9.778, 13.796], [5.055, 7.336, 6.361], [0.508, 9.666, 10.084], [9.08, 7.548, 9.432], [6.413, 5.683, 10.036], [8.649, 1.519, 12.441], [9.475, 9.058, 9.839], [6.009, 4.537, 11.12], [1.452, 8.335, 6.62], [1.031, 9.946, 8.62], [2.315, 7.188, 10.302], [2.389, 2.765, 10.715], [5.306, 8.948, 6.138], [9.985, 4.721, 12.362], [5.56, 5.145, 12.534], [5.923, 6.235, 5.496], [10.247, 4.506, 8.806], [1.723, 9.815, 7.198], [6.281, 4.722, 6.067], [6.855, 5.044, 7.557], [4.933, 3.802, 6.139], [8.547, 2.899, 7.475], [9.44, 5.187, 6.402], [0.447, 2.175, 8.069], [0.943, 2.064, 6.499], [4.836, 10.209, 7.096], [2.225, 9.771, 16.214], [7.964, 2.118, 11.092], [9.079, 2.399, 18.566], [0.411, 8.851, 19.001], [0.314, 6.02, 24.345], [0.309, 8.462, 24.407], [9.064, 2.074, 23.984], [2.06, 6.069, 22.386], [3.81, 6.019, 24.344], [2.061, 0.822, 22.402], [2.06, 7.315, 23.976], [1.369, 4.589, 15.426], [5.716, 4.922, 18.639], [9.06, 8.794, 22.593], [5.276, 6.385, 14.925], [5.563, 2.074, 23.984], [0.372, 7.483, 20.518], [5.598, 1.039, 20.265], [2.085, 0.868, 16.243], [2.092, 6.332, 20.312], [5.558, 6.073, 22.386], [2.064, 10.167, 18.867], [0.313, 4.656, 22.868], [2.061, 3.54, 22.587], [7.312, 8.462, 24.408], [0.312, 3.218, 24.403], [7.388, 10.178, 20.568], [9.061, 7.318, 23.977], [7.362, 2.215, 20.548], [5.206, 7.512, 18.38], [2.168, 7.611, 18.645], [7.245, 7.382, 20.225], [1.787, 2.318, 18.661], [9.083, 6.354, 20.257], [3.811, 9.908, 22.884], [1.73, 6.657, 15.51], [9.064, 6.07, 22.39], [0.258, 3.746, 19.109], [7.312, 9.91, 22.887], [5.563, 3.544, 22.589], [7.313, 0.776, 24.361], [2.062, 2.072, 23.985], [0.311, 9.908, 22.885], [9.065, 3.54, 22.585], [7.315, 4.656, 22.866], [0.315, 0.775, 24.361], [3.809, 8.46, 24.405], [9.099, 1.024, 20.255], [3.813, 0.774, 24.36], [10.303, 9.72, 13.971], [3.848, 4.926, 20.636], [8.996, 4.917, 18.848], [1.926, 4.978, 18.851], [5.562, 8.798, 22.597], [7.315, 3.219, 24.399], [5.562, 0.826, 22.402], [5.561, 7.316, 23.976], [3.818, 10.176, 20.784], [3.765, 8.954, 19.134], [8.736, 8.34, 15.749], [3.811, 4.656, 22.868], [2.06, 8.794, 22.594], [7.253, 4.899, 20.744], [9.062, 0.821, 22.404], [0.283, 10.152, 20.718], [7.31, 6.021, 24.339], [5.422, 10.178, 18.767], [2.0, 1.077, 20.31], [0.27, 4.983, 20.762], [3.816, 2.116, 20.338], [3.811, 3.217, 24.401], [7.347, 3.636, 19.128], [0.035, 7.832, 14.925], [5.522, 6.254, 20.216], [8.748, 0.564, 15.76], [5.356, 1.037, 16.189], [1.301, 2.623, 12.506], [9.389, -0.199, 18.567], [3.54, 9.104, 16.914], [0.786, 9.093, 16.634], [7.362, 8.878, 18.527], [6.617, 9.775, 16.307], [9.982, 5.645, 15.088], [7.664, 6.14, 13.705], [-0.079, 1.516, 16.653], [1.326, 6.039, 10.945], [2.191, 4.011, 13.629], [9.056, 9.951, 12.451], [5.716, 7.721, 12.744], [0.418, 3.728, 16.986], [3.176, 4.591, 16.454], [3.746, 3.59, 18.63], [8.805, 4.398, 14.033], [3.858, 7.477, 20.566], [0.235, 2.239, 20.58], [6.513, 2.401, 15.537], [3.833, 6.76, 16.501], [5.782, 2.303, 18.557]]}, "run_times": ["melt and quench of 2 cells with the learned potential PET-MAD, 64 runs (168 atoms): 4,283 to 6,099 s each on 4 vCPUs (AMD EPYC).", "r²SCAN relaxation, 128 runs (168 atoms): 510 to 3,477 s each on 16 vCPUs (AMD EPYC, Intel Xeon).", "HSE06 single point, 4 runs (168 atoms): 760 to 1,526 s each on 16 vCPUs (AMD EPYC, Intel Xeon)."]}